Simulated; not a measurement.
{"formula": "FeF3", "space_group": "R-3c", "property": "surface energy and band edges", "of": {"face": "(1 0 -1 4)", "termination": "F, with FeF at 1.07 Å beneath it as cut"}, "method": {"name": "r²SCAN+U (U = 2.5 eV on Fe) on a slab, with HSE06 for the band edges that are marked so", "program": "dft", "known_error": "Magnets with a gap are untested, and on ten faces of other crystals ionisation energies were on average 0.8 eV too low in r²SCAN and 0.4 eV off in HSE06, and up to 1.7 and 1.1 too low. No slab in those tests had a U."}, "notes": ["The slab was started in the crystal's magnetic order, and no other was tried at the face.", "The band edges are the crystal's own, and leave out the face's states in the gap.", "The moments are sizes, for each element's outermost atoms, however deep those lie. Each is within a sphere whose radius is about 0.4 of its atom's shortest bond, so a change in that bond at the face changes the value by that alone.", "The cut breaks 10.5 Fe–F (1.93 Å) bonds per nm², for the two new faces together.", "With a U, the d or f electrons at a face may have several states, and no other was sought.", "The slab is bare and stoichiometric. A learned potential (PET-OMat) chose its cut and starting positions, from which r²SCAN+U relaxed it, with its middle held. A reconstruction may have been missed.", "The remaining notes are on the crystal's structure and ground state.", "In our tests on five chlorides and bromides, the gap in r²SCAN with a U was up to 1.5 eV too narrow. We have tested no fluoride, whose gap may be several eV too narrow.", "r²SCAN+U can choose the wrong magnetic order, or give one to a crystal that really has none."], "values": {"surface_energy_J_per_m2": 0.83, "ionisation_energy_eV": 11.28, "electron_affinity_eV": 7.13, "ionisation_energy_hse06_eV": 12.27, "electron_affinity_hse06_eV": 6.83, "gap_at_face_eV": 3.07, "filled_surface_states_above_valence_top_eV": 1.08, "tensile_surface_stress_averaged_over_directions_N_per_m": -0.2, "outer_atoms_move_out_from_slab_middle_A": {"F": 0.43}, "moment_within_spheres_of_topmost_atoms_μB": {"Fe": 3.82}, "their_moment_within_spheres_in_the_crystal_μB": {"Fe": 4.08}}, "structure": {"cell": {"a": 5.142, "c": 13.426}, "sites": [["Fe", "6b", 0, 0, 0], ["F", "18e", 0.3973, 0, 0.25]], "relaxed_in": "r²SCAN+U (U = 2.5 eV on Fe)", "starting_structure": "a measured one from the Crystallography Open Database", "slab": {"atoms": 48, "thickness_A": 16.1, "surface_cell": {"a": 5.14, "b": 7.44, "gamma": 90.0}}}, "ground_state": {"method": "r²SCAN+U", "program": "dft", "energy_above_hull_meV_per_atom": 0, "magnetic_order": "antiferromagnetic"}, "notes_on_the_results": {"notes": ["Another cut of this face gives 0.83 J/m²."]}, "run_times": {"this_property": ["The learned potential PET-OMat, first guess at the structure, which DFT may not use (8 atoms): 7 s on 4 vCPUs (Intel Xeon).", "The learned potential PET-OMat, screening and relaxations of candidate slabs, 3 runs (at most 96 atoms): from 54 s (1 face) to 8.3 min (13 faces) on 16 vCPUs, summing to 10 min.", "r²SCAN+U relaxation in a fixed cell, 7 runs (spin-polarised, cell with vacuum): from 15 s (32 atoms, 9 k-points, 4 steps) to 56 s (48 atoms, 12 k-points, 5 steps) on 16 vCPUs (AMD EPYC), summing to 4.6 min.", "r²SCAN+U relaxation in a fixed cell (24 atoms, 12 k-points, spin-polarised, cell with vacuum, 6 steps): 4 s on one H100 GPU.", "r²SCAN+U single point, 11 runs (spin-polarised, cell with vacuum): from 10 s (24 atoms, 9 k-points) to 39 s (40 atoms, 16 k-points) on 16 vCPUs (AMD EPYC), summing to 4.0 min.", "r²SCAN+U single point, 4 runs (spin-polarised): from 7 s (8 atoms, 108 k-points) to 41 s (24 atoms, 16 k-points, cell with vacuum) on 4 vCPUs (Intel Xeon), summing to 72 s.", "r²SCAN+U single point with band energies, 4 runs (spin-polarised, cell with vacuum): from 58 s to 80 s (both of those: 48 atoms, 12 k-points, bands at 29 k-points) on 16 vCPUs (AMD EPYC), summing to 4.6 min.", "r²SCAN+U single point with band energies (8 atoms, 4×4×4 k-mesh, bands at 1 k-point, spin-polarised): 10 s on 4 vCPUs (AMD EPYC).", "HSE06 single point (8 atoms, 4×4×4 k-mesh, spin-polarised): 7 s on 16 vCPUs (AMD EPYC 9R45).", "HSE06 single point, 4 runs (spin-polarised, cell with vacuum): from 7.6 min (24 atoms, 9 k-points) to 13 min (32 atoms, 6 k-points) on 16 vCPUs (AMD EPYC), summing to 44 min.", "Together these used 18 vCPU-hours and 4 s of an H100.", "These runs were for 4 cuts of its faces together."]}}